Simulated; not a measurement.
{"formula": "V2RuIr", "space_group": "Immm", "property": "magnetic ground state among collinear orders", "method": {"name": "r²SCAN", "program": "dft", "known_error": "On metals of V to Ni other than oxides and halides in our tests, it told rightly whether a magnet has a net moment or is an antiferromagnet in 82 of 96, made strong magnets' net moments 14% too large on average, and gave moments to 13 of 22 that have no magnetic order. Its competing phases and elements may have used any of our builds. Put on one zero, their energies agreed within 0.13 meV per atom in nine of ten, but about one magnetic run in fifty ended in another state."}, "notes": ["The moments are spins alone, and a site's is that within a sphere whose radius is about 0.4 of its atom's shortest bond.", "The values with spin–orbit coupling rest on a further run, with no atom moved and the spins started along c. All the others leave it out.", "Plain r²SCAN's moments in the antiferromagnetic metals that we tested were about right where the measured ones are large, but 1 to 2 μB too high where those are about 2 μB or less. Plain r²SCAN also gives moments, small or large, to many metals that have no magnetic order."], "caution": "Some of these results are doubtful; see the notes after them.", "structure": {"cell": {"a": 5.679, "b": 5.789, "c": 6.603}, "sites": [["V", "8n", 0.2479, 0.2851, 0], ["Ru", "4i", 0, 0, 0.2215], ["Ir", "4j", 0.5, 0, 0.2173]], "relaxed_in": "r²SCAN", "starting_structure": "a calculated one from the Alexandria database"}, "values": {"magnetic_order": "antiferromagnetic", "kind_of_order_is_decided_in_this_method": true, "net_moment_μB_per_formula_unit": 0.0, "site_moments_μB": {"V": [0.73, -0.73], "Ru": [0.06, -0.06]}, "with_spin_orbit": {"sizes_of_spin_moments_μB": {"V": 0.72}}, "without_it_on_the_same_k_points": {"sizes_of_spin_moments_μB": {"V": 0.72}}, "list_of_orders": [{"order": "the ground state's order (spins opposed in none of the V–V pairs at 2.47 Å, none at 2.81 Å, none at 2.86 Å, none at 3.30 Å and all at 3.33 Å)", "energy_meV_per_magnetic_atom": -22}, {"order": "spins opposed in none of the V–V pairs at 2.47 Å, none at 2.81 Å, none at 2.86 Å, all at 3.30 Å and half at 3.33 Å", "energy_meV_per_magnetic_atom": -9.7}, {"order": "parallel spins", "energy_meV_per_magnetic_atom": 0}, {"order": "spins opposed in none of the V–V pairs at 2.47 Å, none at 2.81 Å, all at 2.86 Å, none at 3.30 Å and half at 3.33 Å", "energy_meV_per_magnetic_atom": 2.2}, {"order": "spins opposed in all of the V–V pairs at 2.47 Å, none at 2.81 Å, none at 2.86 Å, all at 3.30 Å and none at 3.33 Å (0.3 μB on V)", "energy_meV_per_magnetic_atom": 76}]}, "ground_state": {"method": "r²SCAN", "program": "dft", "energy_above_hull_meV_per_atom": 0}, "notes_on_the_results": {"notes": ["By their coarse meshes of k-points, the list's energies can be several meV off.", "Spins are parallel out to 3.30 Å, and opposed in all of the V–V pairs at 3.33 Å and in none at 3.76 Å. The spins form alternating (001) layers, 3.3 Å apart.", "This is the lowest state found from 18 collinear starts. The list's distances and energies, per V, are from rougher runs with fewer k-points, on the structure relaxed from parallel spins. With the two compared states relaxed and with the full k-points, this state lies 24 meV per V below parallel spins. The list leaves out further states, from +3.4 up."]}}